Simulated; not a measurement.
{"series": "Binding of Cl⁻, to give M(I) with 3 × chloride, at a net charge of −2", "what_changes": "the element M", "about": "These values are gathered from the members' own records, and the series may have further members that aren't given here. A pair of members is compared in the methods that have both. The methods disagree on it if two put it in opposite orders, each by more than any stated margin, and it's otherwise too close to tell if one is within that margin. Signs are counted likewise. A percentage is null where the mean size is within the margin. Agreement between methods doesn't show that they're right.", "quantities": [{"quantity": "log₁₀ K of binding, with no outer waters", "methods_and_checks": ["Single points in def2-TZVPD and SMD water, with any CCSD(T) in a local approximation (DLPNO) and near its basis limit, on B3LYP-D4's structures and vibrations of the lowest forms that a learned potential proposed, at 25 °C. Each species' form was chosen by ωB97M-V, allowing for outer waters, and so needn't be its lowest without them, or in another method. Against 553 binding constants that were measured, or follow from measured constants, ωB97M-V's values with no outer waters were 9.3 powers of ten off on average (185% of their mean size), with a mean error of +9.3. The other methods' average misses were: PBE0-D3(BJ) 10.0, r²SCAN-D4 10.1, LC-ωPBE-D3(BJ) 10.4, CCSD(T) 9.1 (on 188). Between like-charged cases that differ only in the ion or the ligand, the 2741 changes were off by 121% of their measured mean size, and 93% of the 1754 of a power of ten or more had the right sign. Within one oxidation state, the 2708 changes were off by 120% of their measured mean size, and 93% of the 1736 of a power of ten or more had the right sign. The check of ωB97M-V, whose marks were 2 powers of ten, 50% and 85%, was missed."], "members": [{"member": "Ag", "note": "[AgCl₂]⁻ + Cl⁻ ⇌ [AgCl₃]²⁻.", "ωB97M-V": 0.3, "PBE0-D3(BJ)": -0.6, "r²SCAN-D4": -0.2, "LC-ωPBE-D3(BJ)": -0.5, "CCSD(T)": -1.0}, {"member": "Au", "note": "[AuCl₂]⁻ + Cl⁻ ⇌ [AuCl₃]²⁻.", "ωB97M-V": -9.2, "PBE0-D3(BJ)": -10.8, "r²SCAN-D4": -10.8, "LC-ωPBE-D3(BJ)": -10.7, "CCSD(T)": -12.5}], "agreement": {"margin": 0.5, "all methods": {"on_each_member's_sign": {"agree": 1, "disagree": 0, "too_close_to_tell": 1}, "on_each_pair's_order": {"agree": 1, "disagree": 0}}, "PBE0-D3(BJ) against ωB97M-V": {"on_each_member's_sign": {"agree": 1, "disagree": 0, "too_close_to_tell": 1}, "on_each_pair's_order": {"agree": 1, "disagree": 0}, "mean_difference": -1.25, "mean_absolute_difference_as_percent_of_the_mean_size": 26.3, "mean_absolute_difference_in_changes_between_members_as_percent_of_their_mean_size": 7.4}, "r²SCAN-D4 against ωB97M-V": {"on_each_member's_sign": {"agree": 1, "disagree": 0, "too_close_to_tell": 1}, "on_each_pair's_order": {"agree": 1, "disagree": 0}, "mean_difference": -1.05, "mean_absolute_difference_as_percent_of_the_mean_size": 22.1, "mean_absolute_difference_in_changes_between_members_as_percent_of_their_mean_size": 11.6}, "LC-ωPBE-D3(BJ) against ωB97M-V": {"on_each_member's_sign": {"agree": 1, "disagree": 0, "too_close_to_tell": 1}, "on_each_pair's_order": {"agree": 1, "disagree": 0}, "mean_difference": -1.15, "mean_absolute_difference_as_percent_of_the_mean_size": 24.2, "mean_absolute_difference_in_changes_between_members_as_percent_of_their_mean_size": 7.4}, "CCSD(T) against ωB97M-V": {"on_each_member's_sign": {"agree": 1, "disagree": 0, "too_close_to_tell": 1}, "on_each_pair's_order": {"agree": 1, "disagree": 0}, "mean_difference": -2.3, "mean_absolute_difference_as_percent_of_the_mean_size": 48.4, "mean_absolute_difference_in_changes_between_members_as_percent_of_their_mean_size": 21.1}}}, {"quantity": "the product's shortest bond from the centre to that ligand, in Å", "methods_and_checks": ["B3LYP-D4 in C-PCM water, with no outer waters. Each species' form was chosen by ωB97M-V, allowing for outer waters, and so needn't be its lowest without them, or in another method."], "members": [{"member": "Ag", "note": "In [AgCl₃]²⁻.", "B3LYP-D4": 2.554}, {"member": "Au", "note": "In [AuCl₃]²⁻.", "B3LYP-D4": 2.526}]}]}